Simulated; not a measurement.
{"formula": "Ag2BeSnSe4", "space_group": "I-4", "property": "point defect", "of": {"defect": "Al on Sn's site"}, "method": {"name": "HSE06 supercell at one k-point, with the atoms held where r²SCAN+rVV10 left them after a search in PBEsol, and corrected for its size", "program": "VASP 6.6.1, with our DFT code for the band gap and the permittivities, and pydefect 0.10.1 for the correction", "known_error": "Only two deep acceptors' levels were checked, which were 0.06 and 0.13 eV deeper than measured."}, "notes": ["Charges from +1 to −1 were calculated, in a supercell of 48 atoms whose images lie 10.9 Å apart. There, at one mean-value k-point, away from Γ, VASP relaxed six defect structures with PBEsol, and then, with r²SCAN+rVV10, the best at each charge that the defect held. A relaxation stops, often at its first step in the second functional, once it is predicted to gain under 4 meV more in the first or 8 meV in the second, and that gain is counted. One that runs out of steps may have up to 50 meV left. The size correction (after Kumagai and Oba) uses a static permittivity of 10.9 to 11.1 by axis.", "Only the nearest neighbours are listed, so longer bonds may be left out.", "A shallow level's depth isn't the hybrid's own, since the model takes its mass and permittivity from the study in r²SCAN.", "The remaining notes are on the crystal's structure and ground state.", "r²SCAN+rVV10 puts Cu's and Ag's filled d levels too high, so such a compound's gap is typically 0.6 to 1.1 eV too narrow, and can close."], "caution": "Some of these results are doubtful; see the notes after them.", "values": {"host_band_gap_eV": 1.43, "stable_charges": [0, -1], "transition_levels": [{"charges": "0/-1", "above_valence_band_eV": 0.06, "below_conduction_band_eV": 1.37, "kind": "shallow acceptor"}]}, "structure": {"cell": {"a": 5.965, "c": 10.844}, "sites": [["Ag", "2a", 0, 0, 0], ["Ag", "2c", 0, 0.5, 0.25], ["Be", "2b", 0, 0, 0.5], ["Sn", "2d", 0, 0.5, 0.75], ["Se", "8g", 0.2159, 0.227, 0.6127]], "relaxed_in": "r²SCAN+rVV10", "starting_structure": "a calculated one from the Alexandria database"}, "ground_state": {"method": "r²SCAN+rVV10", "program": "our DFT code", "energy_above_hull_meV_per_atom": 15, "magnetic_order": "none"}, "notes_on_the_results": {"notes": ["VASP then ran HSE06 on two of the defect's structures and on the perfect cell, with the atoms held. Those are the states that were stable in r²SCAN or might become so, and the hybrid hasn't tested any other charge. The valence-band top is the perfect cell's highest level, moved by r²SCAN's step from its k-point to the true top, and the gap of 1.4 eV is HSE06's by our DFT code. These values leave out spin–orbit coupling, which narrows the ground state's gap by 0.04 eV.", "As the Fermi level rises through the gap, the defect's charge goes from 0 to −1. (0/−1) is shallow: no deeper state of its hole was found, and a hydrogen-like model with a calculated band mass of 0.56 free-electron masses binds it by roughly 0.063 eV. No positive state was found to be stable in the gap.", "Counting from the valence-band top, the study from r²SCAN+rVV10's energies, in the same gap, has (0/−1) shallow, about 0.063 eV from the valence-band top by a hydrogen-like model.", "At a charge of −1, it has 4 Se at 2.39 Å, where Sn had 4 Se at 2.56 Å.", "In HSE06 some of the charge is in a band at a charge of 0, so that state is left out.", "These further numbers aren't settled. A state at a charge of 0 isn't counted, since some of the charge is in a band. If it is counted, then by HSE06's own states, at 0 and −1, (0/−1) lies 0.15 eV above the valence-band top. The energy of so spread a hole depends on the cell. At its one k-point, the perfect crystal's highest filled level lies 0.13 eV below the valence-band top, and the hole gains up to 0.11 eV by exchange with itself."]}, "run_times": {"this_property": ["Our DFT code, r²SCAN single point, 2 runs (8 atoms): 10 s (4×4×4 k-mesh) and 19 s (200 k-points) on 4 vCPUs (AMD EPYC).", "Our DFT code, r²SCAN single point with band energies, 3 runs (8 atoms): from 12 s (5×5×5 k-mesh, bands at 4 k-points) to 32 s (128 k-points, bands at 97 k-points) on 4 vCPUs (AMD EPYC), summing to 59 s.", "Our DFT code, HSE06 single point with band energies (8 atoms, 75 k-points, bands at 2 k-points): 68 s on 16 vCPUs (AMD EPYC).", "Our DFT code, r²SCAN DFPT Γ-point phonons, permittivity and Born charges with their ground state (8 atoms, 128 k-points, 9×9×9 k-mesh for the density and further k-points of its own for the field's response): 1.9 min on 16 vCPUs (AMD EPYC).", "pydefect, finite-size charge corrections, 6 runs: 2 to 3 s each on 4 vCPUs, summing to 13 s.", "Its runs, timed or not, include those on the perfect crystal, and the semilocal search for the defect's structures."]}}